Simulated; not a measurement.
{"formula": "Na4OBr2", "space_group": "I4/mmm", "property": "Seebeck coefficient against doping and temperature", "of": {"carriers": "electrons"}, "method": {"name": "Boltzmann equation at a constant relaxation time, on HSE06's bands with spin–orbit coupling, as our own script fitted them to its levels and r²SCAN's", "program": "The DFT code and BoltzTraP2 26.3.1", "known_error": "In our only tests with gaps over 1 eV in r²SCAN, on three oxides and TiCoSb, whose gaps reach 2.2 eV, it fell short of all 14 measured coefficients, typically by a third."}, "notes": ["BoltzTraP2 interpolated the bands from 74 k-points that symmetry leaves distinct, and misses further points near the edges by about 2 meV.", "Each mass is that of one parabolic band with as many electrons and the same conductivity or Seebeck coefficient.", "The values without an axis are for grains of all orientations side by side.", "While one sign of carrier conducts, the coefficient depends on how the relaxation time changes with energy, and not on its length. The second set of values has scattering in proportion to the density of states, which in doped crystals missed measurements by more, nearly always falling short, and sometimes had the wrong sign.", "The highest power factor is sought among the dopings of 10¹⁷ to 10²¹ per cm³ that give the coefficient the carriers' own sign, and leave the Fermi level within 0.5 eV of the gap.", "Doping only moves the Fermi level in the static crystal's bands, which is crude at 10²¹ per cm³. Phonon drag and polarons are left out, and whether the crystal can be so doped or so heated isn't calculated.", "The remaining notes are on the crystal's structure and ground state.", "The gap in r²SCAN is typically 20 to 30% too narrow, by our tests."], "caution": "Some of these results are doubtful; see the notes after them.", "structure": {"cell": {"a": 4.484, "c": 14.853}, "sites": [["Na", "4c", 0, 0.5, 0], ["Na", "4e", 0, 0, 0.1521], ["O", "2a", 0, 0, 0], ["Br", "4e", 0, 0, 0.3495]], "relaxed_in": "r²SCAN", "starting_structure": "a measured one from the Crystallography Open Database"}, "values": {"net_doping_per_cm3": [1e+18, 1e+19, 1e+20, 1e+21], "seebeck_coefficient_microvolt_per_K": {"300 K": [-354, -169, -48, null], "600 K": [-444, -250, -91, null], "900 K": [-497, -302, -128, null]}, "seebeck_coefficient_with_scattering_by_density_of_states_microvolt_per_K": {"300 K": [-305, -129, -28, null], "600 K": [-394, -204, -58, null], "900 K": [-446, -252, -87, null]}, "seebeck_coefficient_by_axis_microvolt_per_K": {"a": {"300 K": [-354, -169, -48, null], "600 K": [-444, -250, -91, null], "900 K": [-497, -302, -128, null]}, "c": {"300 K": [-354, -169, -48, null], "600 K": [-444, -250, -91, null], "900 K": [-497, -301, -127, null]}}, "conductivity_over_relaxation_time_1e18_per_ohm_m_s": {"300 K": [0.082, 0.81, 7.6, null], "600 K": [0.08, 0.79, 7.5, null], "900 K": [0.077, 0.77, 7.3, null]}, "conductivity_over_relaxation_time_by_axis_1e18_per_ohm_m_s": {"a": {"300 K": [0.083, 0.82, 7.7, null], "600 K": [0.08, 0.8, 7.6, null], "900 K": [0.078, 0.78, 7.4, null]}, "c": {"300 K": [0.081, 0.8, 7.4, null], "600 K": [0.078, 0.78, 7.3, null], "900 K": [0.076, 0.75, 7.2, null]}}, "fermi_level_above_the_conduction_band_bottom_eV": {"300 K": [-0.04, 0.04, 0.22, null], "600 K": [-0.14, -0.01, 0.21, null], "900 K": [-0.25, -0.07, 0.19, null]}, "conductivity_mass_in_electron_masses": {"300 K": [0.34, 0.35, 0.37, null], "600 K": [0.35, 0.36, 0.38, null], "900 K": [0.36, 0.37, 0.38, null]}, "seebeck_mass_in_electron_masses": {"300 K": [0.34, 0.34, 0.35, null], "600 K": [0.34, 0.34, 0.35, null], "900 K": [0.34, 0.34, 0.35, null]}, "highest_power_factor_over_relaxation_time_1e10_W_per_m_K2_s": {"300 K": 2.4, "600 K": 6.6, "900 K": 12}, "doping_at_that_power_factor_per_cm3": {"300 K": 2e+19, "600 K": 5e+19, "900 K": 9e+19}, "seebeck_coefficient_at_that_power_factor_microvolt_per_K": {"300 K": -129, "600 K": -136, "900 K": -135}, "gap_of_these_bands_eV": 3.43}, "ground_state": {"method": "r²SCAN", "program": "dft", "energy_above_hull_meV_per_atom": 1, "magnetic_order": "none"}, "notes_on_the_results": {"notes": ["The bands are r²SCAN's, corrected by a fit to HSE06's own levels at 43 k-points. Near the edges the fit misses a point that is left out of it by about 1 meV, on average.", "The bands have a gap of 3.43 eV, against a gap of 2.66 eV in r²SCAN with spin–orbit coupling.", "Within 0.3 eV of their bottom, the conduction bands have minima at Γ (one valley).", "A null Seebeck coefficient at one doping is where the Fermi level would lie over 0.5 eV beyond the gap, which wasn't calculated."]}, "run_times": {"this_property": ["r²SCAN+SOC single point with band energies, 2 runs (7 atoms, 75 k-points): 9 s (bands at 47 k-points) and 10 s (bands at 30 k-points) on 16 vCPUs (Intel Xeon).", "r²SCAN+SOC single point with band energies, 4 runs (7 atoms, 75 k-points): from 12 s (bands at 3 k-points) to 19 s (bands at 16 k-points) on 4 vCPUs (Intel Xeon), summing to 62 s.", "Gaussian-process model of a hybrid's correction to the bands, 3 runs: 1 s each on 4 vCPUs (AMD EPYC), summing to 3 s.", "HSE06+SOC single point with band energies, 2 runs (7 atoms, 75 k-points, light settings): 51 s (bands at 13 k-points) and 55 s (bands at 18 k-points) on 16 vCPUs (Intel Xeon).", "BoltzTraP2, band interpolation and Boltzmann transport (7 atoms, 4 bands, 74 irreducible k-points): 4 s on 4 vCPUs (AMD EPYC).", "BoltzTraP2, band interpolation and search for valleys (7 atoms, 4 bands, 74 irreducible k-points): 2 s on 4 vCPUs (AMD EPYC).", "Together these used 38 vCPU-minutes."]}}